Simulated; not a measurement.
{"formula": "Sb2O5", "space_group": "C2/c", "property": "relaxed structure and ground state", "method": {"name": "B3LYP", "program": "dft", "in_general": "The crystal is relaxed with density functional theory in a plane-wave PAW code, using B3LYP, a hybrid functional that was fitted to molecules, with a fifth of exact exchange, with spin. DFT starts from a learned potential's guess (PET-MAD or PET-OMat) where that lies near the starting structure, and from the starting structure too where the guess goes far. A few collinear magnetic orders are tried wherever a moment survives, and the relaxation keeps the starting symmetry unless such an order lowers it. All this is at 0 K, for perfectly ordered crystals, without zero-point energy, spin–orbit coupling, a Hubbard U or long-range dispersion forces. Here r²SCAN relaxes each crystal first and searches its magnetic orders. B3LYP then relaxes it again on a coarser k-mesh, and its energy is corrected to the usual mesh by the change that r²SCAN shows between the two. In HSE06, where we tested it, that leaves an error of about 2 meV per atom in an insulator, and up to 20 in a metal. Where both functionals give a crystal no moments and a gap of over 0.15 eV, and r²SCAN shows that the coarser mesh displaces its structure, that is corrected in the same way.", "caveats": ["This is the usual monoclinic Sb₂O₅. An early report has it as cubic."]}, "structure": {"cell": {"a": 12.824, "b": 4.859, "c": 5.484, "beta": 103.45}, "sites": [["Sb", "8f", 0.1382, 0.2406, 0.2835], ["O", "4e", 0, 0.4126, 0.25], ["O", "8f", 0.1046, 0.0819, 0.9572], ["O", "8f", 0.2025, 0.4225, 0.6217]], "relaxed_in": "B3LYP", "starting_structure": "a measured one from the Crystallography Open Database", "before_relaxation": {"space_group": "C2/c", "cell": {"a": 12.646, "b": 4.782, "c": 5.425, "beta": 103.91}, "sites": [["Sb", "8f", 0.1378, 0.2409, 0.2798], ["O", "4e", 0, 0.4194, 0.25], ["O", "8f", 0.1029, 0.0853, 0.949], ["O", "8f", 0.2029, 0.4201, 0.6248]]}}, "values": {"volume_Å3_per_atom": 11.87, "density_g_per_cm3": 6.47, "band_gap_eV": 2.37, "least_direct_gap_eV": 2.4, "magnetic_order": "none"}, "measured": ["Measured at an unlisted temperature: a = 12.646 Å, b = 4.782 Å, c = 5.425 Å and β = 103.91° (Jansen, Acta Crystallographica B, 1979; COD 9011205). The relaxed volume is 4.4% larger. In the measured cell, the relaxed fractional coordinates put every atom within 0.05 Å of its measured place."], "notes_on_the_results": {"notes": ["Relaxed Sb₂O₅: space group C2/c, 14 atoms in the primitive cell, 11.87 Å³ per atom, 6.47 g/cm³", "Neighbours: Sb has 6 O at 1.90 to 2.14 Å [SbO₆ octahedron, uneven bonds, angles 77 to 96°]. O1 has 2 Sb at 1.93 Å (129° apart). O2 has 2 Sb at 1.90 and 1.93 Å (140° apart). O3 has 3 Sb (1 at 2.05, 1 at 2.12 and 1 at 2.14 Å). The shortest Sb–Sb distance is 3.27 Å.", "Elemental Sb couldn't be calculated in B3LYP, so there is no formation energy.", "Magnetism: no moments.", "r²SCAN had relaxed the crystal to 11.53 Å³ per atom.", "Band gap (B3LYP): 2.37 eV, indirect, from a point near k = (0.25, 0, −0.16) to Γ. At their nearest, the two edges' k-points lie 0.20 Å⁻¹ apart. The least direct gap is 2.40 eV, at Γ. On this structure r²SCAN's gap is 1.18 eV, and its least direct gap is 1.22 eV. Here k is in the reciprocal axes of the conventional cell."]}, "run_times": {"this_calculation": ["r²SCAN single point, 3 runs (14 atoms): from 4 s (36 k-points) to 16 s (240 k-points) on 4 vCPUs (AMD EPYC), summing to 31 s.", "r²SCAN single point (14 atoms, 288 k-points): 8 s on 16 vCPUs (Intel Xeon).", "r²SCAN relaxation (14 atoms, 60 k-points, 7 steps): 8 s on 16 vCPUs (AMD EPYC).", "B3LYP relaxation (14 atoms, 36 k-points, 9 steps): 60 s on 16 vCPUs (AMD EPYC).", "r²SCAN single point with band energies (14 atoms, 60 k-points, bands at 135 k-points): 7 s on 16 vCPUs (Intel Xeon).", "r²SCAN single point with band energies (14 atoms, 60 k-points, bands at 15 k-points): 7 s on 4 vCPUs (AMD EPYC).", "B3LYP single point with band energies (14 atoms, 100 k-points, bands at 3 k-points): 76 s on 16 vCPUs (Intel Xeon).", "Together these used 45 vCPU-minutes."]}}